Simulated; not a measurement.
{"formula": "Sr2CaUO6", "space_group": "P2_1/c", "property": "electronic permittivity and Born charges", "method": {"name": "HSE06 perturbation theory, with the ions held, on the structure from r²SCAN", "program": "dft", "known_error": "In our tests of HSE06 on 19 crystals without moments, the electronic permittivity was typically 2% from the measured one, and at worst 35% too low, but no tested crystal had Pa or a heavier actinide."}, "notes": ["The indices and the reflectance, at normal incidence, hold well below the gap and above the vibrations, and the polarisability is by Clausius and Mossotti's relation. A single permittivity is a mean over directions, and the single index and the reflectance follow from the mean electronic permittivity. The principal indices are listed lowest first, and the birefringence is their spread.", "Tensors have x along a and y in the plane of a and b, and a Born tensor is that of the atom at its site's listed position, with a row for each direction of the field. An element's sites are numbered in the structure's order.", "The structure's stability wasn't tested in HSE06.", "The values leave out spin–orbit coupling.", "The remaining notes are on the crystal's structure and ground state.", "Where empty 5f levels set the gap, that in r²SCAN can be far narrower than a hybrid functional's, and we haven't tested it against measurement.", "With spin–orbit coupling a gap in r²SCAN is usually too narrow, so it needn't be nearer the real one than the gap without."], "structure": {"cell": {"a": 5.929, "b": 6.087, "c": 10.301, "beta": 124.89}, "sites": [["Sr", "4e", 0.2343, 0.0482, 0.7475], ["Ca", "2a", 0, 0, 0], ["U", "2d", 0.5, 0, 0.5], ["O", "4e", 0.1678, 0.1888, 0.4509], ["O", "4e", 0.2523, 0.72, 0.4393], ["O", "4e", 0.3688, 0.0425, 0.2655]], "relaxed_in": "r²SCAN", "starting_structure": "a calculated one from the Materials Project"}, "values": {"electronic_permittivity": 3.58, "refractive_index": 1.89, "principal_refractive_indices": [1.882, 1.893, 1.905], "birefringence": 0.023, "reflectance_below_the_gap": 0.095, "electronic_polarisability_Å3_per_formula_unit": 16.8, "electronic_permittivity_tensor": [[3.62, 0, 0.03], [0, 3.58, 0], [0.03, 0, 3.55]], "born_charges_e": [{"site": "Sr", "mean": 2.48, "tensor": [[2.55, 0.11, 0.15], [0.19, 2.48, 0.05], [-0.08, 0.2, 2.39]]}, {"site": "Ca", "mean": 2.83, "tensor": [[2.78, 0.22, -0.34], [-0.19, 2.9, 0.07], [0.3, 0.18, 2.8]]}, {"site": "U", "mean": 5.38, "tensor": [[5.47, 0.13, 0.18], [0.09, 5.28, -0.19], [0.03, -0.08, 5.4]]}, {"site": "O1", "mean": -2.18, "tensor": [[-2.85, 0.95, -0.31], [0.96, -2.17, 0.2], [-0.34, 0.16, -1.53]]}, {"site": "O2", "mean": -2.21, "tensor": [[-2.1, -0.94, -0.33], [-0.94, -2.96, -0.52], [-0.33, -0.49, -1.56]]}, {"site": "O3", "mean": -2.19, "tensor": [[-1.73, 0.05, 0.56], [0.09, -1.45, 0.32], [0.57, 0.27, -3.4]]}]}, "ground_state": {"method": "r²SCAN", "program": "dft", "energy_above_hull_meV_per_atom": 0, "magnetic_order": "none"}, "run_times": {"this_property": ["HSE06 single point (20 atoms, 18 k-points): 75 s on 16 vCPUs (AMD EPYC).", "HSE06 DFPT permittivity and Born charges with their ground state (20 atoms, 18 k-points): 7.1 min on 16 vCPUs (AMD EPYC).", "Together these used 2.2 vCPU-hours."]}}